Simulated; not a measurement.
{"formula": "Sr2FeInO5", "space_group": "Cmc2_1", "property": "band gap", "method": {"name": "HSE06, without phonons or spin–orbit coupling", "program": "dft", "known_error": "In our tests on 44 magnetic insulators of 3d metals, HSE06 missed the measured gap, mostly an edge of absorption, by 0.7 eV on average, and was usually too wide."}, "notes": ["Whether the gap is direct is judged in the zone of the magnetic cell, which is twice as large as the crystal's primitive cell and folds its bands.", "Excitations within a partly filled d shell can absorb light far below this gap.", "HSE06 with spin–orbit coupling isn't set up here for magnets.", "Spin–orbit coupling, which is left out, may change this gap.", "The remaining notes are on the crystal's structure and ground state.", "r²SCAN+U can choose the wrong magnetic order, or give one to a crystal that really has none."], "caution": "The crystal's structure or ground state is in some doubt; see the notes after the results.", "structure": {"cell": {"a": 3.328, "b": 14.189, "c": 10.471}, "sites": [["Sr", "4a", 0, 0.1179, 0], ["Sr", "4a", 0, 0.1328, 0.4223], ["Fe", "4a", 0, 0.4925, 0.2351], ["In", "4a", 0, 0.2168, 0.703], ["O", "4a", 0, 0.0544, 0.6729], ["O", "4a", 0, 0.286, 0.0661], ["O", "4a", 0, 0.2976, 0.3367], ["O", "4a", 0, 0.3752, 0.6983], ["O", "4a", 0, 0.4998, 0.9128]], "relaxed_in": "r²SCAN+U (U = 2.5 eV on Fe)", "starting_structure": "a calculated one from the Alexandria database"}, "values": {"band_gap_eV": 4.17, "gap_type": "indirect", "least_direct_gap_eV": 4.29, "band_gap_with_spin_orbit_eV": null, "sizes_of_the_largest_moments_within_atomic_spheres_μB": {"Fe": 3.76, "O": 0.21}}, "ground_state": {"method": "r²SCAN+U", "program": "dft", "energy_above_hull_meV_per_atom": 42, "band_gap_eV": 3.2, "magnetic_order": "antiferromagnetic"}, "notes_on_the_results": {"notes": ["The remaining notes are on the crystal's structure and ground state.", "The crystal's relaxation moved far from the starting structure."]}, "run_times": {"this_property": ["HSE06 single point with band energies (36 atoms, 12 k-points, bands at 7 k-points, spin-polarised): 1.8 min on 16 vCPUs (AMD EPYC)."]}}